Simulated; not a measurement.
{"series": "In adatoms at steps of Ir", "what_changes": "the step", "about": "These values are gathered from the members' own records, and the series may have further members that aren't given here. A pair of members is compared in the methods that have both. The methods disagree on it if two put it in opposite orders, each by more than any stated margin, and it's otherwise too close to tell if one is within that margin. Signs are counted likewise. A percentage is null where the mean size is within the margin. Agreement between methods doesn't show that they're right.", "quantities": [{"quantity": "barrier for hopping along the step's foot, in eV", "methods_and_checks": ["Plane-wave PAW in the DFT code. Sites and paths were searched on a learned potential that was corrected to each member's first method, and were converged in every semilocal one, while any hybrid's values are single points. The steps lie only four to six rows apart, and wider terraces weren't tried. That, the slab's thinness and its k-mesh can each move a small value by a large part of itself. A barrier for hopping is the highest saddle on the lowest route that was found from the adatom's lowest site to a copy of it, less that site's energy. Against 5 measured barriers along steps, r²SCAN+rVV10's median error is 35% (0.27 eV), and against 10 measured Ehrlich–Schwoebel barriers it is 0.15 eV (120% of their mean size), with 0.68 eV the worst. PBEsol's are 39% and 136%, and RPBE's 30% and 98%. Always guessing the median measured value would err by 18% and 0.05 eV (44%), so both miss our marks. It was noticed afterwards that one measured descent probably counts from a trap at the step's brink. Counted so, r²SCAN+rVV10's median error falls to 0.10 eV (85%), which still misses. Real steps have kinks, at which descent can be easier."], "members": [{"member": "a B step (with a triangular microfacet) of Ir(111)", "note": "Its own record lists a doubt.", "r²SCAN+rVV10": 0.311, "PBEsol": 0.326, "RPBE": 0.213}, {"member": "a close-packed step of Ir(100)", "r²SCAN+rVV10": 0.457, "PBEsol": 0.446, "RPBE": 0.359}, {"member": "an A step (with a square microfacet) of Ir(111)", "r²SCAN+rVV10": 0.524, "PBEsol": 0.515, "RPBE": 0.421}], "agreement": {"margin": 0.02, "all methods": {"on_each_member's_sign": {"agree": 3, "disagree": 0}, "on_each_pair's_order": {"agree": 3, "disagree": 0}}, "PBEsol against r²SCAN+rVV10": {"on_each_member's_sign": {"agree": 3, "disagree": 0}, "on_each_pair's_order": {"agree": 3, "disagree": 0}, "mean_difference": -0.00167, "mean_absolute_difference_as_percent_of_the_mean_size": 2.7, "mean_absolute_difference_in_changes_between_members_as_percent_of_their_mean_size": 12.2}, "RPBE against r²SCAN+rVV10": {"on_each_member's_sign": {"agree": 3, "disagree": 0}, "on_each_pair's_order": {"agree": 3, "disagree": 0}, "mean_difference": -0.0997, "mean_absolute_difference_as_percent_of_the_mean_size": 23.1, "mean_absolute_difference_in_changes_between_members_as_percent_of_their_mean_size": 2.3}}}, {"quantity": "Ehrlich–Schwoebel barrier, by a hop, in eV", "methods_and_checks": ["Plane-wave PAW in the DFT code. Sites and paths were searched on a learned potential that was corrected to each member's first method, and were converged in every semilocal one, while any hybrid's values are single points. The steps lie only four to six rows apart, and wider terraces weren't tried. That, the slab's thinness and its k-mesh can each move a small value by a large part of itself. An Ehrlich–Schwoebel barrier is the descent's saddle less that of the terrace's hop. Against 5 measured barriers along steps, r²SCAN+rVV10's median error is 35% (0.27 eV), and against 10 measured Ehrlich–Schwoebel barriers it is 0.15 eV (120% of their mean size), with 0.68 eV the worst. PBEsol's are 39% and 136%, and RPBE's 30% and 98%. Always guessing the median measured value would err by 18% and 0.05 eV (44%), so both miss our marks. It was noticed afterwards that one measured descent probably counts from a trap at the step's brink. Counted so, r²SCAN+rVV10's median error falls to 0.10 eV (85%), which still misses. Real steps have kinks, at which descent can be easier."], "members": [{"member": "a B step (with a triangular microfacet) of Ir(111)", "note": "Its own record lists a doubt.", "r²SCAN+rVV10": 0.047, "PBEsol": 0.024, "RPBE": 0.019}, {"member": "a close-packed step of Ir(100)", "r²SCAN+rVV10": 0.307, "PBEsol": 0.265, "RPBE": 0.217}, {"member": "an A step (with a square microfacet) of Ir(111)", "r²SCAN+rVV10": 0.009, "PBEsol": -0.032, "RPBE": -0.022}], "agreement": {"margin": 0.02, "all methods": {"on_each_member's_sign": {"agree": 1, "disagree": 0, "too_close_to_tell": 2}, "on_each_pair's_order": {"agree": 3, "disagree": 0}}, "PBEsol against r²SCAN+rVV10": {"on_each_member's_sign": {"agree": 2, "disagree": 0, "too_close_to_tell": 1}, "on_each_pair's_order": {"agree": 3, "disagree": 0}, "mean_difference": -0.0353, "mean_absolute_difference_as_percent_of_the_mean_size": 29.2, "mean_absolute_difference_in_changes_between_members_as_percent_of_their_mean_size": 6.4}, "RPBE against r²SCAN+rVV10": {"on_each_member's_sign": {"agree": 1, "disagree": 0, "too_close_to_tell": 2}, "on_each_pair's_order": {"agree": 3, "disagree": 0}, "mean_difference": -0.0497, "mean_absolute_difference_as_percent_of_the_mean_size": 41.0, "mean_absolute_difference_in_changes_between_members_as_percent_of_their_mean_size": 20.8}}}, {"quantity": "energy at the step's foot, from the terrace, in eV", "methods_and_checks": ["Plane-wave PAW in the DFT code. Sites and paths were searched on a learned potential that was corrected to each member's first method, and were converged in every semilocal one, while any hybrid's values are single points. The steps lie only four to six rows apart, and wider terraces weren't tried. That, the slab's thinness and its k-mesh can each move a small value by a large part of itself. It is negative where the step's foot binds the adatom more strongly than the terrace does. It wasn't checked against measurements."], "members": [{"member": "a B step (with a triangular microfacet) of Ir(111)", "note": "Its own record lists a doubt.", "r²SCAN+rVV10": -0.867, "PBEsol": -0.866, "RPBE": -0.581}, {"member": "a close-packed step of Ir(100)", "r²SCAN+rVV10": -0.295, "PBEsol": -0.287, "RPBE": -0.191}, {"member": "an A step (with a square microfacet) of Ir(111)", "r²SCAN+rVV10": -1.216, "PBEsol": -1.19, "RPBE": -0.893}], "agreement": {"margin": 0.02, "all methods": {"on_each_member's_sign": {"agree": 3, "disagree": 0}, "on_each_pair's_order": {"agree": 3, "disagree": 0}}, "PBEsol against r²SCAN+rVV10": {"on_each_member's_sign": {"agree": 3, "disagree": 0}, "on_each_pair's_order": {"agree": 3, "disagree": 0}, "mean_difference": 0.0117, "mean_absolute_difference_as_percent_of_the_mean_size": 1.5, "mean_absolute_difference_in_changes_between_members_as_percent_of_their_mean_size": 2.7}, "RPBE against r²SCAN+rVV10": {"on_each_member's_sign": {"agree": 3, "disagree": 0}, "on_each_pair's_order": {"agree": 3, "disagree": 0}, "mean_difference": 0.238, "mean_absolute_difference_as_percent_of_the_mean_size": 30.0, "mean_absolute_difference_in_changes_between_members_as_percent_of_their_mean_size": 23.8}}}, {"quantity": "adsorption energy at the step's foot, in eV", "methods_and_checks": ["Plane-wave PAW in the DFT code. Sites and paths were searched on a learned potential that was corrected to each member's first method, and were converged in every semilocal one, while any hybrid's values are single points. The steps lie only four to six rows apart, and wider terraces weren't tried. That, the slab's thinness and its k-mesh can each move a small value by a large part of itself. An adsorption energy is from the clean slab and the free atom, and is negative where the atom binds. Against 26 measured adsorption energies of metal atoms, nearly all on metals, r²SCAN+rVV10's median error is 26% (0.53 eV; always guessing the measured median gives 15%), and it binds too strongly in 21. That misses our mark of 10%."], "members": [{"member": "a B step (with a triangular microfacet) of Ir(111)", "note": "Its own record lists a doubt.", "r²SCAN+rVV10": -4.554, "PBEsol": -4.488, "RPBE": -3.435}, {"member": "a close-packed step of Ir(100)", "r²SCAN+rVV10": -4.917, "PBEsol": -4.797, "RPBE": -3.75}, {"member": "an A step (with a square microfacet) of Ir(111)", "r²SCAN+rVV10": -4.91, "PBEsol": -4.799, "RPBE": -3.743}], "agreement": {"margin": 0.02, "all methods": {"on_each_member's_sign": {"agree": 3, "disagree": 0}, "on_each_pair's_order": {"agree": 2, "disagree": 0, "too_close_to_tell": 1}}, "PBEsol against r²SCAN+rVV10": {"on_each_member's_sign": {"agree": 3, "disagree": 0}, "on_each_pair's_order": {"agree": 2, "disagree": 0, "too_close_to_tell": 1}, "mean_difference": 0.099, "mean_absolute_difference_as_percent_of_the_mean_size": 2.1, "mean_absolute_difference_in_changes_between_members_as_percent_of_their_mean_size": 14.9}, "RPBE against r²SCAN+rVV10": {"on_each_member's_sign": {"agree": 3, "disagree": 0}, "on_each_pair's_order": {"agree": 2, "disagree": 0, "too_close_to_tell": 1}, "mean_difference": 1.15, "mean_absolute_difference_as_percent_of_the_mean_size": 24.0, "mean_absolute_difference_in_changes_between_members_as_percent_of_their_mean_size": 13.2}}}]}